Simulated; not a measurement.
{"formula": "LaCmO2Br2", "space_group": "P4mm", "property": "refractive index and optical absorption", "method": {"name": "r²SCAN+rVV10 by independent particles, moved to HSE06's gap, without excitons, local fields, phonons or spin–orbit coupling", "program": "dft", "known_error": "We have no test on magnets, and in our tests on 54 other crystals with direct gaps over 1.2 eV, it missed the refractive index measured below the gap by 3% on average."}, "notes": ["Spin–orbit coupling, which is left out, narrows the band gap by an estimated 0.56 eV, and may move the onsets by as much.", "The onsets share the error of HSE06's gap. We have no test on such magnets, and in our tests on four magnetic dioxides of actinides HSE06 missed the measured gap by 0.3 eV on average.", "The remaining notes are on the crystal's structure and ground state.", "Nearly all the compounds of Cm from which the hull is built are copies of like elements' compounds, so a missing competing phase is likelier than usual.", "The gap in r²SCAN+rVV10 is typically 20 to 30% too narrow, by our tests.", "With spin–orbit coupling a gap in r²SCAN+rVV10 is usually too narrow, so it needn't be nearer the real one than the gap without.", "r²SCAN+rVV10 can choose the wrong magnetic order, or give one to a crystal that really has none."], "caution": "The crystal's structure or ground state is in some doubt; see the notes after the results.", "values": {"refractive_index_at_long_wavelengths": 2.09, "electronic_permittivity": 4.37, "refractive_index_at_589_nm": 2.13, "refractive_index_at_589_nm_by_polarisation": {"across c": 2.15, "along c": 2.1}, "birefringence_at_long_wavelengths": 0.049, "birefringence_at_589_nm": 0.052, "abbe_number": 36, "onset_of_direct_absorption_at_1_per_μm_eV": 5.45, "onset_above_band_gap_eV": 0.12, "onset_of_direct_absorption_at_10_per_μm_eV": 5.5, "direct_absorption_at_589_nm_per_μm": 0, "efficiency_of_an_ideal_solar_cell_0.5_μm_thick_by_direct_absorption_percent": 0.0}, "structure": {"cell": {"a": 4.061, "c": 7.495}, "sites": [["La", "1a", 0, 0, 0], ["Cm", "1b", 0.5, 0.5, 0.3187], ["O", "2c", 0.5, 0, 0.1648], ["Br", "1a", 0, 0, 0.5183], ["Br", "1b", 0.5, 0.5, 0.7986]], "relaxed_in": "r²SCAN+rVV10", "starting_structure": "a guess, made by putting other elements into another crystal's structure, with its cell estimated from like compounds, by learned potentials and a fit to DFT's volumes"}, "ground_state": {"method": "r²SCAN+rVV10", "program": "dft", "energy_above_hull_meV_per_atom": 9, "magnetic_order": "antiferromagnetic"}, "notes_on_the_results": {"notes": ["Every transition is moved up by 1.11 eV, which makes the least direct gap 5.32 eV, as in HSE06. That is also its band gap.", "The transition across r²SCAN+rVV10's least direct gap is weak: its Kane energy 2|p|²/m is 0.08 eV, as a mean over polarisations (0.12 across c and 0.00 along c). That is summed over the 2 transitions within about 0.03 eV of the lowest. The first transition at that point whose mean Kane energy is 1 eV or more lies 0.47 eV higher.", "The polarisations' onsets lie close together: their spread, from where one reaches 1 per μm to where all do, is 0.01 eV.", "Up to 12 eV, the mean ε₂, smoothed by 0.1 eV, has peaks of 2.3 at 5.7 eV and 6.8 at 9.9 eV.", "In a magnet one shift for all transitions is crude, and those within an ion's own shell, which colour many such crystals, are missing. If p, d or f levels of Cm form a band edge, spin–orbit coupling mixes them, which can brighten a weak or forbidden transition, though not one that parity forbids. r²SCAN+rVV10 misplaces the f levels of La and Cm, so the transitions from or to them are unreliable.", "The remaining notes are on the crystal's structure and ground state.", "The crystal's relaxation moved far from the starting structure.", "The crystal's strongest bonds, judged by their lengths, formed layers before its relaxation, and now form a three-dimensional network."]}, "run_times": {"this_property": ["HSE06 single point with band energies (12 atoms, 32 k-points, bands at 4 k-points, spin-polarised): 3.8 min on 16 vCPUs (Intel Xeon).", "r²SCAN+rVV10 single point with independent-particle optics, 2 runs (12 atoms, 147 k-points, spin-polarised): 4.1 min (1 k-point for the optics, 74 empty bands) and 20 min (96 empty bands, k·p interpolation between the k-points) on 4 vCPUs (Intel Xeon).", "Together these used 2.7 vCPU-hours."]}}